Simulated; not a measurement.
{"layers_of": "O", "formula": "O", "series": "Only the coverage changes.", "face": "Rh(111)", "about": "Part of a network of reactions for the thermal atomic layer deposition of Rh on itself. The slab was cut from the crystal at rev-vdW-DF2's lattice (a = 3.811 Å), and is 6.6 Å thick, with its lowest 50% of atoms held. In rev-vdW-DF2's tests of this slab with Cl, CO and an adatom, a finer k-mesh than the energies' moved an energy of adsorption by up to 0.01 eV (0.6%), a wider cell (where the site was the same) by 0.04 eV (2.1%), and more held layers by 0.06 eV (3.0%), where the percentages are of those energies' mean size. The clean slab has no moment in rev-vdW-DF2, but r²SCAN+rVV10 has a magnetic state that is 3 meV an atom lower, which isn't used.", "method": "Plane-wave PAW DFT in our DFT code. rev-vdW-DF2 made the structures and vibrations, from starts that learned potentials proposed, and r²SCAN+rVV10, optB88-vdW and RPBE are single points on those structures. optB88-vdW is close kin to rev-vdW-DF2, so their agreement shows little. RPBE has no dispersion, so it binds large fragments too weakly, to the slab and to each other. A star marks what is adsorbed. Energies are electronic, with no zero-point energy unless they say so. PET-MAD ran with D3 dispersion. The slab is Rh64, with its lowest 32 atoms held, in a cell of 1.01 nm² by 22.5 Å, with a dipole correction. Its k-mesh is 2×2 shifted for structures and 3×3 shifted for energies, which are extrapolated from a Gaussian smearing of 0.2 eV. Each energy had a search for lower electronic states. rev-vdW-DF2's also tested for a magnet, and the other methods have spin only where it found one. Each layer is the lowest that was found with every copy whole and touching the slab, and with no atom of the slab over about 1.8 Å from its site. It has to repeat with the cell, so an order that doesn't fit is missed. Copies may not come within bonding distance, of about 1.25 single bonds, except by metal, Si or B atoms, or as bare P. Nothing here tests a layer against breaking up, or against a compound of the film.", "known_errors": ["Against 9 binding energies of H, O and small molecules on Ru, Rh and Ir, derived from measurements, the mean absolute error was 0.33 eV (29% of the mean size) in rev-vdW-DF2, 0.49 (43%) in r²SCAN+rVV10, 0.33 (29%) in optB88-vdW and 0.29 (25%) in RPBE. In rev-vdW-DF2, all of them were too strong. RPBE's error is mostly that of NH₃ and two alkanes, which it binds too weakly or not at all. In rev-vdW-DF2, 7 differences between them of over 0.2 eV (0.61 on average) were 25% off, and 100% had the right sign. So rev-vdW-DF2 missed our pass mark (0.2 eV and 25%, with differences under 50% off and 85% right in sign). Trends between faces are barely tested. No measured case had a halogen, a precursor or a large ligand, or was on Mo or a compound.", "Against the 7 densest layers seen in vacuum on Ru and Rh, the mean absolute error was 0.10 of a layer (17% of the mean size) in rev-vdW-DF2, 0.14 (23%) in r²SCAN+rVV10, 0.10 (17%) in optB88-vdW and 0.08 (14%) in RPBE. Ours end where one more molecule binds by under 30 kT, partly at assumed temperatures, and Cl's and Br's were 56% and 31% too dense in rev-vdW-DF2, though slow sticking may limit the measured ones. Against 2 measured falls of binding with coverage on Ru, the mean absolute error was 0.18 eV (41% of the mean size) in rev-vdW-DF2, 0.15 (34%) in r²SCAN+rVV10, 0.18 (40%) in optB88-vdW and 0.07 (16%) in RPBE. So rev-vdW-DF2 met our pass mark (20% in the layers, and 0.2 eV and 50% in the falls). No measured case was of a large ligand, or on Mo or a compound.", "For 42 random fragments and faces, a search twice as long from another seed differed by 0.010 eV a copy on average over 216 counts (4% of their mean change with coverage), and 0.24 at worst, where no atom of the slab had moved by over 0.8 Å. Where one had, it was 0.037 eV a copy on average over 69 counts (11% of their mean change with coverage), and 0.23 at worst.", "In 54 random cases with no spin in the narrower cells, VASP's r²SCAN+rVV10 gave the changes in a copy's mean energy with coverage within 0.011 eV of this program's on average (2.4% of their mean size), and 0.05 eV at worst."], "search": "At each count the learned potential PET-MAD began 64 to 80 relaxations, of ordered and random arrangements and of changes to the lowest. Another learned potential also ranked the lowest, with short anneals. DFT relaxed up to 4 of each count, and a lower one may exist.", "reaction": "½ O2(g) → O*", "how_to_read": "A further copy's energy is the mean for those added since the row before. Structures have z from the clean slab's highest atom. Only the last listed copy vibrates, with everything else still, and it needn't be a typical one.", "clean_face_in_rev-vdW-DF2": {"sides_Å": [[10.78, 0.0], [-5.39, 9.34]], "repeats_of_its_smallest_cell": 16, "work_function_eV": 5.43, "highest_atoms_Å": "Rh -0.01 0.00 -2.17; Rh -1.35 2.34 -2.17; Rh -2.70 4.67 -2.17; Rh -4.05 7.00 -2.17; Rh 2.69 0.00 -2.17; Rh 1.34 2.34 -2.17; Rh -0.01 4.67 -2.17; Rh -1.35 7.01 -2.17; Rh 5.38 0.00 -2.17; Rh 4.04 2.34 -2.17; Rh 2.69 4.67 -2.17; Rh 1.34 7.01 -2.17; Rh 8.08 0.00 -2.17; Rh 6.73 2.34 -2.17; Rh 5.38 4.67 -2.17; Rh 4.04 7.01 -2.17; Rh -0.01 1.56 0.00; Rh -1.35 3.89 0.00; Rh -2.70 6.23 0.00; Rh -4.05 8.56 0.00; Rh 2.69 1.56 0.00; Rh 1.34 3.89 0.00; Rh -0.01 6.23 0.00; Rh -1.36 8.56 0.00; Rh 5.38 1.56 0.00; Rh 4.04 3.89 0.00; Rh 2.69 6.23 0.00; Rh 1.34 8.56 0.00; Rh 8.08 1.56 0.00; Rh 6.73 3.89 0.00; Rh 5.38 6.23 0.00; Rh 4.03 8.56 0.00"}, "layers": [{"copies": 1, "per_nm²": 1.0, "each_further_copy_eV": {"rev-vdW-DF2": -2.21, "r²SCAN+rVV10": -2.32, "optB88-vdW": -2.23, "RPBE": -1.75, "range": "0.57 eV, 27% of their mean size (0.11 eV without RPBE)", "signs": "agree"}, "in_rev-vdW-DF2": {"copies_by_their_bonds": {"O to 3 Rh": 1}, "bonds_to_the_slab_Å": {"O–Rh": "1.98 to 2.00"}, "mean_bader_charge_e": -0.74, "work_function_eV": 5.55, "largest_move_of_a_slab_atom_Å": 0.09, "the_last_copy's_wavenumbers_cm-1": "342 355 482", "structure_Å": "O -1.37 5.46 1.29"}}, {"copies": 4, "per_nm²": 4.0, "each_further_copy_eV": {"rev-vdW-DF2": -2.13, "r²SCAN+rVV10": -2.23, "optB88-vdW": -2.14, "RPBE": -1.66, "range": "0.57 eV, 28% of their mean size (0.10 eV without RPBE)", "signs": "agree"}, "mean_of_all_copies_eV": {"rev-vdW-DF2": -2.15, "r²SCAN+rVV10": -2.25, "optB88-vdW": -2.16, "RPBE": -1.68}, "in_rev-vdW-DF2": {"copies_by_their_bonds": {"O to 3 Rh": 4}, "bonds_to_the_slab_Å": {"O–Rh": "1.98 to 2.00"}, "to_the_nearest_other_copy_Å": "4.13 to 4.70", "mean_bader_charge_e": -0.73, "work_function_eV": 5.92, "largest_move_of_a_slab_atom_Å": 0.09, "the_last_copy's_wavenumbers_cm-1": "338 350 471", "structure_Å": "O -1.36 5.45 1.30; O 1.33 0.77 1.32; O 5.34 3.12 1.31; O 8.06 0.00 1.27"}}, {"copies": 6, "per_nm²": 6.0, "each_further_copy_eV": {"rev-vdW-DF2": -1.81, "r²SCAN+rVV10": -1.91, "optB88-vdW": -1.82, "RPBE": -1.31, "range": "0.60 eV, 35% of their mean size (0.10 eV without RPBE)", "signs": "agree"}, "mean_of_all_copies_eV": {"rev-vdW-DF2": -2.04, "r²SCAN+rVV10": -2.14, "optB88-vdW": -2.05, "RPBE": -1.56}, "in_rev-vdW-DF2": {"copies_by_their_bonds": {"O to 3 Rh": 6}, "bonds_to_the_slab_Å": {"O–Rh": "1.95 to 2.04"}, "to_the_nearest_other_copy_Å": "2.80 to 4.00", "mean_bader_charge_e": -0.72, "work_function_eV": 6.18, "largest_move_of_a_slab_atom_Å": 0.19, "the_last_copy's_wavenumbers_cm-1": "347 350 502", "structure_Å": "O -2.64 7.82 1.32; O 1.33 0.90 1.32; O 2.64 9.21 1.30; O -1.26 5.38 1.31; O 6.60 2.38 1.29; O 4.00 5.42 1.33"}}, {"copies": 8, "per_nm²": 7.9, "each_further_copy_eV": {"rev-vdW-DF2": -1.77, "r²SCAN+rVV10": -1.91, "optB88-vdW": -1.77, "RPBE": -1.21, "range": "0.70 eV, 42% of their mean size (0.14 eV without RPBE)", "signs": "agree"}, "mean_of_all_copies_eV": {"rev-vdW-DF2": -1.97, "r²SCAN+rVV10": -2.08, "optB88-vdW": -1.98, "RPBE": -1.47}, "in_rev-vdW-DF2": {"copies_by_their_bonds": {"O to 3 Rh": 8}, "bonds_to_the_slab_Å": {"O–Rh": "1.96 to 2.00"}, "to_the_nearest_other_copy_Å": "2.69 to 2.70", "mean_bader_charge_e": -0.7, "work_function_eV": 6.42, "largest_move_of_a_slab_atom_Å": 0.16, "the_last_copy's_wavenumbers_cm-1": "372 438 498", "structure_Å": "O 6.74 5.44 1.31; O 1.35 0.77 1.31; O 1.35 5.44 1.31; O 6.74 0.77 1.31; O -1.35 5.44 1.31; O 4.04 0.77 1.31; O 4.04 5.44 1.31; O 9.43 0.77 1.31"}}, {"copies": 10, "per_nm²": 9.9, "each_further_copy_eV": {"rev-vdW-DF2": -1.16, "r²SCAN+rVV10": -1.3, "optB88-vdW": -1.14, "RPBE": -0.6, "range": "0.70 eV, 67% of their mean size (0.16 eV without RPBE)", "signs": "agree"}, "mean_of_all_copies_eV": {"rev-vdW-DF2": -1.81, "r²SCAN+rVV10": -1.92, "optB88-vdW": -1.81, "RPBE": -1.3}, "in_rev-vdW-DF2": {"copies_by_their_bonds": {"O to 3 Rh": 10}, "bonds_to_the_slab_Å": {"O–Rh": "1.95 to 2.01"}, "to_the_nearest_other_copy_Å": "2.63 to 2.76", "mean_bader_charge_e": -0.68, "work_function_eV": 6.58, "largest_move_of_a_slab_atom_Å": 0.21, "the_last_copy's_wavenumbers_cm-1": "380 468 504", "structure_Å": "O 3.95 0.70 1.31; O 1.25 5.37 1.31; O 9.52 0.87 1.33; O 6.82 5.54 1.33; O 8.20 3.15 1.33; O 5.51 7.82 1.33; O 2.65 7.76 1.36; O 5.35 3.09 1.36; O 2.59 3.07 1.31; O -0.11 7.74 1.31"}}, {"copies": 12, "per_nm²": 11.9, "each_further_copy_eV": {"rev-vdW-DF2": -0.83, "r²SCAN+rVV10": -0.99, "optB88-vdW": -0.8, "RPBE": -0.2, "range": "0.79 eV, 112% of their mean size (0.19 eV without RPBE)", "signs": "agree"}, "mean_of_all_copies_eV": {"rev-vdW-DF2": -1.65, "r²SCAN+rVV10": -1.77, "optB88-vdW": -1.64, "RPBE": -1.12}, "in_rev-vdW-DF2": {"copies_by_their_bonds": {"O to 3 Rh": 12}, "bonds_to_the_slab_Å": {"O–Rh": "1.97 to 1.98"}, "to_the_nearest_other_copy_Å": "2.57 to 2.70", "mean_bader_charge_e": -0.67, "work_function_eV": 6.73, "largest_move_of_a_slab_atom_Å": 0.19, "the_last_copy's_wavenumbers_cm-1": "397 474 505", "structure_Å": "O 4.06 5.51 1.32; O 0.02 7.84 1.32; O 1.36 0.84 1.32; O 8.10 3.18 1.32; O -1.40 5.40 1.32; O 5.34 7.73 1.32; O 6.69 0.73 1.32; O 2.65 3.06 1.32; O 1.36 5.44 1.32; O -2.68 7.77 1.32; O 9.45 0.77 1.32; O 5.41 3.10 1.32"}}, {"copies": 14, "per_nm²": 13.9, "each_further_copy_eV": {"rev-vdW-DF2": -0.82, "r²SCAN+rVV10": -1.05, "optB88-vdW": -0.8, "RPBE": -0.26, "range": "0.79 eV, 108% of their mean size (0.25 eV without RPBE)", "signs": "agree"}, "mean_of_all_copies_eV": {"rev-vdW-DF2": -1.53, "r²SCAN+rVV10": -1.67, "optB88-vdW": -1.52, "RPBE": -0.99}, "in_rev-vdW-DF2": {"copies_by_their_bonds": {"O to 3 Rh": 14}, "bonds_to_the_slab_Å": {"O–Rh": "1.94 to 2.00"}, "to_the_nearest_other_copy_Å": "2.58 to 2.97", "mean_bader_charge_e": -0.66, "work_function_eV": 6.72, "largest_move_of_a_slab_atom_Å": 0.24, "the_last_copy's_wavenumbers_cm-1": "491 502 515", "structure_Å": "O 2.64 3.02 1.33; O 2.81 7.85 1.32; O -0.01 2.98 1.32; O 5.38 3.12 1.39; O -2.83 7.86 1.32; O 6.67 5.54 1.34; O 3.93 0.79 1.34; O 8.13 3.02 1.33; O 6.84 0.79 1.33; O 5.38 9.34 1.41; O 1.35 5.44 1.33; O -1.37 5.44 1.33; O 4.09 5.54 1.33; O -0.01 7.80 1.33"}}, {"copies": 16, "per_nm²": 15.9, "each_further_copy_eV": {"rev-vdW-DF2": -0.51, "r²SCAN+rVV10": -0.81, "optB88-vdW": -0.47, "RPBE": 0.2, "range": "1.01 eV, 203% of their mean size (0.34 eV without RPBE)", "signs": "differ, but only by RPBE's"}, "mean_of_all_copies_eV": {"rev-vdW-DF2": -1.4, "r²SCAN+rVV10": -1.56, "optB88-vdW": -1.39, "RPBE": -0.84}, "in_rev-vdW-DF2": {"copies_by_their_bonds": {"O to 3 Rh": 16}, "bonds_to_the_slab_Å": {"O–Rh": "1.95"}, "to_the_nearest_other_copy_Å": "2.69", "mean_bader_charge_e": -0.65, "work_function_eV": 6.72, "largest_move_of_a_slab_atom_Å": 0.15, "the_last_copy's_wavenumbers_cm-1": "519 521 522", "structure_Å": "O 5.39 3.11 1.32; O 8.08 3.11 1.32; O 1.34 0.78 1.32; O -2.70 7.78 1.32; O 9.43 0.78 1.32; O 4.04 0.78 1.32; O 2.69 3.11 1.32; O 6.74 0.78 1.32; O 5.39 7.78 1.32; O 4.04 5.45 1.32; O 2.69 7.78 1.32; O 1.34 5.45 1.32; O 6.73 5.45 1.32; O 0.00 7.78 1.32; O -1.35 5.45 1.32; O 0.00 3.11 1.32"}}], "denser_layers": "With 17 copies PET-MAD's relaxations left no such layer: two copies came within bonding distance (30 starts); one of the slab's atoms left its site (2 starts). DFT didn't try that count. So the last row is where the search ended, and a real layer may saturate before or after it.", "whether_the_methods_agree_on_further_copies": {"margin_eV": 0.05, "on_each_member's_sign": {"agree": 7, "disagree": 1}, "on_each_pair's_order": {"agree": 26, "disagree": 0, "too_close_to_tell": 2}}, "at_equilibrium": {"about": "Which of these counts, or none, has the lowest free energy under 10 Pa of O2 as an ideal gas. Every copy is given the last one's harmonic vibrations, or the nearest row's where that copy isn't bound as most are, with modes under 50 cm⁻¹ raised to that. The entropy of their arrangement is left out, so it's rough, and it says nothing of how fast the layer forms, or of whether it reacts instead.", "°C": [200, 300, 400], "copies": {"rev-vdW-DF2": [14, 12, 10], "r²SCAN+rVV10": ["16 or more", 14, 12], "optB88-vdW": [14, 10, 10], "RPBE": [8, 8, 8]}, "the_next_lowest_in_rev-vdW-DF2": ["12, at +0.14 eV a cell", "10, at +0.05 eV a cell", "12, at +0.22 eV a cell"]}, "run_times": ["a search for a fragment's layers with the learned potential PET-MAD (84 atoms): 712 s on 16 vCPUs (AMD EPYC).", "anneals by molecular dynamics, and relaxations with a learned potential, and not DFT, 8 runs (65 to 80 atoms): 91 to 132 s each on one shared H100.", "relaxations with a learned potential, and not DFT, 8 runs (65 to 80 atoms): 1 to 2 s each on one shared H100.", "rev-vdW-DF2 relaxation of a slab in our DFT code, 29 runs (64 to 80 atoms): 27 to 56 s each on 16 vCPUs (AMD EPYC).", "rev-vdW-DF2 single point on a slab in our DFT code, with a search for lower electronic states, 10 runs (64 to 80 atoms): 21 to 292 s each on 16 vCPUs (AMD EPYC).", "r²SCAN+rVV10 single point on a slab in our DFT code, with a search for lower electronic states, 9 runs (64 to 80 atoms): 103 to 150 s each on 16 vCPUs (AMD EPYC).", "optB88-vdW single point on a slab in our DFT code, with a search for lower electronic states, 9 runs (64 to 80 atoms): 33 to 65 s each on 16 vCPUs (AMD EPYC, Intel Xeon).", "RPBE single point on a slab in our DFT code, with a search for lower electronic states, 9 runs (64 to 80 atoms): 24 to 33 s each on 16 vCPUs (AMD EPYC).", "rev-vdW-DF2 force constants of an adsorbate by finite differences in our DFT code, 8 runs (65 to 80 atoms): 53 to 100 s each on 16 vCPUs (AMD EPYC)."]}